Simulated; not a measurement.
{"defect": "a vacancy of Si", "passivant": "4 H", "place": "2.2 Å into the Si₀.₅Ge₀.₅ from interface 1, strained Si₀.₅Ge₀.₅(001) under SiO₂", "stack": "SiO₂ on strained Si₀.₅Ge₀.₅(001)", "series": ["H at one Si vacancy (at Si96, a vacancy of Si) in a stack of SiO₂ on strained Si₀.₅Ge₀.₅(001), by the number of passivating atoms"], "model": "The clean cell has 208 atoms and is 10.9 × 10.9 Å in the plane. It repeats 18 Å of Si₀.₅Ge₀.₅ and 12 Å of amorphous SiO₂, with no vacuum. In the plane the Si₀.₅Ge₀.₅ has r²SCAN's lattice constant of Si (a = 5.444 Å). The alloy is ordered, but its atoms that bond to the film's anions are all Si, and so are those that bear H. Its band edges are those of a 16-atom cell, which in r²SCAN lay within 0.06 eV (about 10% of the gap) of the mean of six random 64-atom ones. The film is one small, fully bonded network of about 2.2 g/cm³, which stands in for the glass. The channel's atoms with one, two and three bonds to O number 2, 5 and 2 at interface 1, and 2, 5 and 0 at interface 2. The cell has the bonds of a model of SiO₂ on Si(001). That is one of 48 networks that were annealed by switching bonds under a model of springs, with six H atoms on chosen sorts of site. The learned potential PET-MAD relaxed the lowest, and r²SCAN chose among eight for a low energy, a clean gap, a small field in the channel and a usual density. The cell was aged until 47 anneals and pushes with PET-MAD proposed nothing that r²SCAN put 0.01 eV lower. r²SCAN then relaxed its atoms and its period. A real interface has many local structures, and this is only one. The disorder of so small a cell leaves a built-in field of about 0.5 V/nm in the film, in HSE06, which shifts its levels with depth.", "method": "Plane-wave PAW DFT in our DFT code, with waves that fade out about a cutoff of 510 eV and end at 561, the one k-point (¼, ¼, ¼) and 0.01 eV of Gaussian smearing. The meta-GGA r²SCAN and the screened hybrid HSE06 each relaxed all the atoms, at a fixed lattice. The learned potential PET-MAD, which knows no charge, relaxed 72 starts of the bare defect and 60 with the passivant, and proposed their forms. Rough neutral single points, and then the relaxed states' orbitals, suggested which charges could be stable with the Fermi level between about -0.2 and 1.2 eV on HSE06's scale below. No charge past ±4 was tried, nor past ±2 in a cell that differs from the clean one only by an O atom or an added H. r²SCAN relaxed the likeliest forms, and any that were built by rule, with the charge +2, +1, 0, −1, −2, −3 or −4 when bare and 0, −1 or −2 with the passivant. In each charge that the bare defect or the passivated one held, it also relaxed any new form among the lowest two that another learned potential found from those forms and 32 or more distortions. For the bare and the passivated defect that search had two rounds, whose starts and forms are counted together, repeats included. The second had more and other distortions, and handed up to twice as many forms to r²SCAN. HSE06 relaxed the lowest of them, and further starts. Each charge's lowest state was then solved again with a free spin and a search for lower electronic states. A charge counts only if it stays at the defect, and its periodic images are removed by this study's own solution of Komsa and Pasquarello's model for layered dielectrics. The single points are only of the charges that HSE06 holds. So small a cell can't show a shallow level. A layer's band edges are calculated apart, in the same functional on a k-mesh, and lined up by the potential at its inner atoms. They are the bulk material's, and lack a thin layer's confinement, though a monolayer's are those of the lone sheet. A crystal's have r²SCAN's shift from spin–orbit coupling, which nothing else has, and a glass's lie in the tails of its bands. No energy has vibrations or temperature.", "known_errors": "Against 10 measured activation energies of H₂'s reaction with dangling bonds and of the H's loss, with zero-point terms, HSE06 was 0.35 eV off on average (16% of their size). That missed our marks, but beat predicting no change between like cases. The others' mean misses were: HISS 0.36 eV (17%), r²SCAN 0.39 eV (18%). At the Si and Ge of a channel, its barriers counted from H₂ in the gas were on average 0.33 eV too low (21%), and its energies to free an H atom 0.48 eV too high (18%). Some of the measured barriers count from H₂ dissolved in the oxide, which could move that first error by 0.1 eV (6%) either way. Those are all in Si, SiGe, SiC or SiO₂, and no other material's, passivant's or step's energy was checked. r²SCAN's anharmonic X–H stretches were on average 2.6% from 12 measured ones, some of them on free surfaces. That failed our check, as it did no better between like cases than predicting no change. Against 10 measured levels of dangling bonds at Si and SiC under SiO₂, HSE06 was 0.58 eV off on average (28% of the gap). That failed our check, as it did no better between like cases than predicting no change. On Si its +1/0 levels were on average 0.31 eV too low (28%), and its 0/−1 levels 0.13 eV too high (12%). On SiC those of a C adatom over a second-layer C, which may not be the measured centre, were 2.01 eV too high (62%). Against 46 measured levels of main-group defects in bulk crystals, placed in the middle of such stacks' channels, HSE06 gave a value for 43, and was 0.13 eV off on average (7% of the gap). That missed our marks, but beat predicting no change between like cases. Against 24 measured levels of transition metals placed likewise, HSE06 was 0.18 eV off on average (13% of the gap). That passed our check. Against 9 measured levels in insulators, which are less surely assigned, HSE06 gave a value for 7, and was 0.54 eV off on average (8% of the insulator's calculated gap), mostly too low. That missed our marks, but beat predicting no change between like cases. Against 36 measured valence offsets at insulators, HSE06 was 0.73 eV off on average (36% of their size), mostly too low. That missed our marks, but beat predicting no change between like cases. HSE06's isotropic hyperfine couplings were a median of 22% from 9 measured ones. That missed our marks, but beat predicting no change between like cases. This stack's HSE06 barrier for electrons from Si₀.₅Ge₀.₅ into amorphous SiO₂, as a mean over its interfaces, is 0.70 eV (23%) under one laboratory's measurement. A 4×4 k-mesh moved r²SCAN's formation energies of seven defects by up to 0.03 eV (about 1%) in a stack on Si that is 12 Å wide, and a Si vacancy's by 0.18 eV (about 5%) in one of 11 Å. The search for forms had one round unless the method says two, and it can miss a lower one, above all in a glass. After one round, a harder search put some charge over 0.1 eV lower in r²SCAN in 18 of 70 random defects, by 0.55 eV on average (19% of those formation energies) and up to 1.3. After two, a third round did so in 8 of 50 others, by 0.47 eV on average (23% of those formation energies) and up to 1.0. A state with fewer than two unpaired electrons had our DFT code's light search for lower electronic states, and its standard one lowered none of 180 such states. In 139 defects, VASP's r²SCAN levels on the same structures differed by 0.02 eV on average (0.8% of the first layer's HSE06 gap). In 73 cases drawn at random, a wider search from another seed found a passivated form over 0.1 eV lower in r²SCAN for 21, by up to 3.44 eV (74% of its binding energy). In 69 cases, VASP's r²SCAN binding energy on the same structures differed by 0.03 eV on average (0.5%).", "notes": ["The lone interstitial: In HSE06's charge +1 it brings the new bonds Si55–H209 and Ge61–H209. In HSE06's charge −1 it brings the new bond Si55–H209.", "With the passivant: Other charges were tried only in r²SCAN, which gave none that HSE06 took up. This cell can't show a shallow level.", "Bare: In a separate study of the same states, a cell of twice the area moved HSE06's level 0/−1 by -0.14 eV (19% of the gap) and −1/−2 by -0.12 eV (16% of the gap). So the levels aren't converged to better than that."], "conventions": "Edges, levels and orbitals count from each functional's own valence edge of Si₀.₅Ge₀.₅, where that layer comes nearest to the bare defect, though a lone interstitial inside that layer counts from the edge at its own place. A built-in field makes that edge vary with depth, which moves any energy that changes the charge. A binding energy is what it takes to remove the passivant, and a reaction energy is negative where passivation gives energy off. An energy at an edge or at mid-gap has the Fermi level there in Si₀.₅Ge₀.₅, and each defect in its lowest held charge. Atoms keep their numbers in the clean stack, added ones follow those, and z runs across the layers. Each near atom is at its periodic image nearest the defect, so a bond may cross the cell's edge. An IAO charge is an atom's charge in our DFT code's intrinsic atomic orbitals.", "band_edges_eV": {"HSE06": {"Si₀.₅Ge₀.₅": {"valence": 0.0, "conduction": 0.74}, "amorphous SiO₂": {"valence": -3.99, "conduction": 3.49}}, "HISS": {"Si₀.₅Ge₀.₅": {"valence": 0.0, "conduction": 0.98}, "amorphous SiO₂": {"valence": -4.53, "conduction": 4.02}}, "TASK": {"Si₀.₅Ge₀.₅": {"valence": 0.0, "conduction": 0.72}, "amorphous SiO₂": {"valence": -3.8, "conduction": 4.7}}, "r²SCAN": {"Si₀.₅Ge₀.₅": {"valence": 0.0, "conduction": 0.42}, "amorphous SiO₂": {"valence": -3.37, "conduction": 2.99}}, "G₀W₀ from HSE06, in the bulk crystal, on HSE06's scale, with no like correction to the defect's levels": {"known_error": "G₀W₀'s edges aren't shown to be better than the hybrids'. It has no vertex terms or vibrations, its gap of Si is 1.41 eV, or 26% over the 1.12 measured at room temperature, and a start from r²SCAN made seven crystals' gaps 6 to 15% narrower.", "Si₀.₅Ge₀.₅": {"valence": -0.55, "conduction": 0.43}}}, "binding_energy_eV": {"against 4 free H atoms": {"with both in charge 0": {"HSE06": 10.15, "HISS": 10.69, "r²SCAN": 10.37}, "at the valence edge": {"HSE06": 10.15, "HISS": 10.69, "r²SCAN": 10.37}, "at mid-gap": {"HSE06": 10.09, "HISS": 10.66, "r²SCAN": 10.3}, "at the conduction edge": {"HSE06": 9.66, "HISS": 10.13, "r²SCAN": 10.09}}, "against 4 separate atoms of interstitial H, as found at one place 8.4 Å into the Si₀.₅Ge₀.₅": {"at the valence edge, where HSE06 gives that the charge +1": {"HSE06": 6.4, "r²SCAN": 6.98}, "at mid-gap, where HSE06 gives that the charge −1": {"HSE06": 6.74, "r²SCAN": 6.41}, "at the conduction edge, where HSE06 gives that the charge −1": {"HSE06": 4.84, "r²SCAN": 5.36}}}, "reaction_energy_at_mid-gap_eV": {"exchanging atoms with H₂ molecules": {"HISS": -1.61}}, "effect on the gap of Si₀.₅Ge₀.₅": {"bare, it has a deep level in the gap; with the passivant, it is neutral across the gap": ["HSE06", "HISS", "r²SCAN"]}, "lowest_held_charges_as_the_Fermi_level_rises_through_that_gap": {"bare": {"HSE06": ["0", "−1", "−2"], "HISS": ["0", "−1", "−2"], "TASK": ["0", "−1", "−2"], "r²SCAN": ["0", "−1"]}, "passivated": {"HSE06": ["0"], "HISS": ["0"], "r²SCAN": ["0"]}}, "charge_transition_levels_eV": {"passivated": "No deep level was found."}, "agreement_of_the_functionals": {"spread_of_the_binding_energy_at_mid-gap": "0.57 eV, or 6% of HSE06's binding energy", "all_give_the_reaction_with_the_elements_one_sign": true, "all_give_one_effect_on_the_gap": true}, "bare_at_mid-gap_in_HSE06": [{"charge": "−1", "net_spin_moment_mu_B": 1, "atoms": [{"atom": "Si104", "bonds_angstrom": {"O196": 1.66, "O144": 1.669, "Si89": 2.468, "Ge103": 2.567}, "bond_angles_degrees": [93.2, 94.2, 101.4, 105.6, 107.4, 149.7], "iao_charge": 0.99, "iao_charge_in_the_clean_stack": 1.02}, {"atom": "Si87", "bonds_angstrom": {"Si78": 2.337, "Ge79": 2.372, "Ge93": 2.453}, "bond_angles_degrees": [99.5, 104.9, 110.2], "iao_charge": -0.1, "iao_charge_in_the_clean_stack": 0.04}, {"atom": "Ge103", "bonds_angstrom": {"Si105": 2.399, "Si125": 2.475, "Si104": 2.567, "Ge95": 2.61}, "bond_angles_degrees": [100.3, 102.6, 104.0, 106.2, 107.3, 132.0], "iao_charge": -0.27, "iao_charge_in_the_clean_stack": -0.24}, {"atom": "Ge88", "bonds_angstrom": {"Si80": 2.402, "Ge75": 2.452, "Ge91": 2.536}, "bond_angles_degrees": [97.4, 100.0, 101.0], "iao_charge": -0.17, "iao_charge_in_the_clean_stack": -0.03}], "distances_across_the_defect_angstrom": {"Si104–Ge103": 2.57, "Si104–Si87": 3.27, "Si87–Ge88": 3.39, "Si104–Ge88": 3.51, "Si87–Ge103": 3.69, "Ge103–Ge88": 3.76}, "new_bonds_angstrom": {"Ge103–Si104": 2.57}, "largest_move_of_a_host_atom_angstrom": {"beyond": 0.52}, "hirshfeld_spins": {"Si87": 0.25, "Ge91": 0.08, "Ge93": 0.07}, "hyperfine_couplings_MHz": [{"atom": "Si87", "isotope": "Si-29", "isotropic": -305.0, "principal_values": [-367.9, -275.4, -271.6]}, {"atom": "Ge88", "isotope": "Ge-73", "isotropic": -170.1, "principal_values": [-183.3, -164.7, -162.5]}, {"atom": "Ge91", "isotope": "Ge-73", "isotropic": -32.1, "principal_values": [-42.5, -27.1, -26.8]}, {"atom": "Si81", "isotope": "Si-29", "isotropic": -2.8, "principal_values": [-17.6, 4.4, 4.7]}], "localised_orbitals": [{"eV": -0.49, "spin": "down", "filling": 1.0, "share_on_the_near_atoms": 0.5, "largest_shares": {"Ge88": 0.15, "Si87": 0.1, "Ge75": 0.04, "Si80": 0.04}}, {"eV": 0.2, "spin": "up", "filling": 1.0, "share_on_the_near_atoms": 0.59, "largest_shares": {"Si87": 0.17, "Ge88": 0.15, "Ge91": 0.08, "Ge93": 0.06}}, {"eV": 0.89, "spin": "down", "filling": 0.0, "share_on_the_near_atoms": 0.63, "largest_shares": {"Si87": 0.2, "Ge91": 0.07, "Ge93": 0.06}}], "included_correction_for_periodic_images_eV": 0.02}], "passivated_in_HSE06": [{"charge": "0", "net_spin_moment_mu_B": 0, "atoms": [{"atom": "H209", "bonds_angstrom": {"Si89": 1.467}, "iao_charge": -0.13}, {"atom": "H210", "bonds_angstrom": {"Si87": 1.474}, "iao_charge": -0.09}, {"atom": "H211", "bonds_angstrom": {"Si104": 1.461}, "iao_charge": -0.18}, {"atom": "H212", "bonds_angstrom": {"Ge88": 1.523}, "iao_charge": -0.06}, {"atom": "Si104", "bonds_angstrom": {"H211": 1.461, "O196": 1.635, "O144": 1.646, "Ge103": 2.42}, "bond_angles_degrees": [103.4, 106.9, 107.3, 107.8, 110.6, 120.6], "iao_charge": 1.17, "iao_charge_in_the_clean_stack": 1.02}, {"atom": "Si87", "bonds_angstrom": {"H210": 1.474, "Si78": 2.335, "Ge79": 2.341, "Ge93": 2.394}, "bond_angles_degrees": [99.2, 106.6, 108.4, 108.6, 115.6, 116.8], "iao_charge": 0.13, "iao_charge_in_the_clean_stack": 0.04}, {"atom": "Ge103", "bonds_angstrom": {"Si105": 2.357, "Si104": 2.42, "Si125": 2.432, "Ge95": 2.563}, "bond_angles_degrees": [99.6, 103.2, 106.9, 108.0, 111.1, 126.5], "iao_charge": -0.35, "iao_charge_in_the_clean_stack": -0.24}, {"atom": "Ge88", "bonds_angstrom": {"H212": 1.523, "Si80": 2.361, "Ge91": 2.402, "Ge75": 2.418}, "bond_angles_degrees": [105.0, 105.5, 107.0, 112.3, 113.3, 113.5], "iao_charge": 0.06, "iao_charge_in_the_clean_stack": -0.03}], "distances_across_the_defect_angstrom": {"Si104–Ge103": 2.42, "Si104–Si87": 3.7, "Si104–Ge88": 4.16, "Si87–Ge103": 4.2, "Si87–Ge88": 4.21, "Ge103–Ge88": 4.45}, "new_bonds_angstrom": {"Si87–H210": 1.47, "Ge88–H212": 1.52, "Si89–H209": 1.47, "Ge103–Si104": 2.42, "Si104–H211": 1.46}, "broken_bonds_angstrom": {"Si89–Si104": 3.61}, "largest_move_of_a_host_atom_angstrom": {"within 5 Å": 1.12, "beyond": 0.25}, "included_correction_for_periodic_images_eV": 0.0, "near_atoms_angstrom": {"H211": [0.18, 0.42, 0.32], "H212": [-0.05, -1.27], "H210": [-1.3, -0.07, -0.82], "Si104": [0.48, 1.7], "H209": [1.78, 1.35, 0.91], "Ge88": [0.89, -2.01, -1.41], "Si87": [-2.08, -1.52], "O196": [0.88, 0.12, 2.75], "O144": [-0.76, 2.04, 1.98], "Ge103": [-1.9, -1.32, 2.0], "Si89": [2.25, 2.13, -0.25], "Ge75": [2.12, -0.51, -2.85], "Si78": [-0.63, 2.17, -2.9], "Ge86": [0.74, 3.44, -1.5], "Si83": [3.57, 0.81, -1.56], "Ge93": [-3.32, 2.21, 0.1], "Ge95": [-2.9, -2.79, 0.15], "Ge91": [2.31, -3.34, 0.01], "O190": [3.03, -1.46, 2.62], "Si80": [-0.51, -3.31, -2.79], "Ge79": [-3.35, -0.41, -2.93], "O107": [3.19, 3.27, 0.44], "Si125": [-0.87, -2.68, 3.74], "Si105": [-3.68, -0.12, 2.96], "O197": [2.45, 3.45, 2.99], "Si97": [2.9, 4.29, 1.68], "H106": [5.03, 1.89, 1.96]}}], "hydrogen's_vibrations_in_r²SCAN": {"charge": "0", "stretches_with_only_that_bond's_atoms_moving_per_cm": [{"bond": "Si104–H211", "length_angstrom": 1.46, "with_H": {"harmonic": 2303, "anharmonic_fundamental": 2226}, "with_D": {"harmonic": 1657, "anharmonic_fundamental": 1617}}, {"bond": "Ge88–H212", "length_angstrom": 1.519, "with_H": {"harmonic": 2166, "anharmonic_fundamental": 2100}, "with_D": {"harmonic": 1543, "anharmonic_fundamental": 1509}}], "harmonic_modes_of_its_H_with_all_other_atoms_held_per_cm": [513, 547, 580, 585, 640, 758, 797, 1017, 2154, 2240, 2265, 2288], "their_zero_point_energy_eV": {"H": 0.892, "D": 0.631}}, "higher_forms_with_the_passivant": {"charge 0": {"r²SCAN": [{"eV_higher": 0.84, "net_spin_moment_mu_B": 0, "new_bonds_angstrom": {"Si87–H210": 1.47, "Ge88–H212": 1.52, "Si89–H209": 1.48, "Ge103–H211": 1.55}, "broken_bonds_angstrom": {"Si89–Si104": 4.09}}, {"eV_higher": 1.37, "net_spin_moment_mu_B": 0, "new_bonds_angstrom": {"Si80–H212": 1.58, "Si87–H210": 1.48, "Ge88–H212": 1.71, "Ge103–H211": 1.51, "Si104–H209": 1.46}, "broken_bonds_angstrom": {"Si80–Ge88": 3.21}}]}}, "charges_tried_and_not_held_with_the_passivant": {"r²SCAN": {"−2": "an electron lay in the stack's own empty states, wholly or in part"}}, "run_times": ["r²SCAN relaxation in our DFT code, 27 runs (208 to 209 atoms): 57 to 753 s each on 16 vCPUs (AMD EPYC, AMD EPYC 9755, Intel Xeon).", "search of the defect's forms with the learned potential PET-MAD, 6 runs (207 to 211 atoms): 151 to 310 s each on 16 vCPUs (AMD EPYC, Intel Xeon).", "r²SCAN single point with a search for lower states in our DFT code, 4 runs (208 to 209 atoms): 113 to 232 s each on 16 vCPUs (AMD EPYC, AMD EPYC 9755, AMD EPYC 9R45).", "r²SCAN rough single points on the proposed forms in our DFT code, 16 runs (207 to 211 atoms): 68 to 283 s each on 16 vCPUs (AMD EPYC, AMD EPYC 9755, AMD EPYC 9R45, Intel Xeon, Intel Xeon 6975P-C, Intel Xeon Platinum 8488C).", "r²SCAN relaxation in our DFT code, 60 runs (207 to 211 atoms): 11 to 35 s each on one H100.", "relaxations with a learned potential, and not DFT, 14 runs (207 to 211 atoms): 3 to 13 s each on one shared H100.", "r²SCAN single point with a search for lower states in our DFT code, 6 runs (207 to 211 atoms): 11 to 15 s each on one H100.", "HSE06 relaxation in our DFT code, 5 runs (208 to 209 atoms): 292 to 1,694 s each on 16 vCPUs (AMD EPYC, AMD EPYC 9755, Intel Xeon).", "HSE06 single point with a search for lower states in our DFT code (208 atoms): 31 s on one H200.", "HSE06 relaxation in our DFT code, 6 runs (207 to 211 atoms): 15 to 27 s each on one H100.", "HSE06 single point with a search for lower states in our DFT code, 4 runs (207 to 211 atoms): 33 to 42 s each on one H100.", "HISS single point with a search for lower states in our DFT code, 5 runs (207 to 211 atoms): 47 to 64 s each on one H100.", "TASK single point with a search for lower states in our DFT code, 3 runs (207 atoms): 13 to 15 s each on one H100.", "TASK single point with a search for lower states in our DFT code (208 atoms): 99 s on 16 vCPUs (AMD EPYC).", "r²SCAN displacements of hydrogen in our DFT code (211 atoms): 1,447 s on 16 vCPUs (Intel Xeon 6975P-C).", "HSE06 single point with a search for lower states in our DFT code, 3 runs (209 atoms): 529 to 1,059 s each on 32 vCPUs (AMD EPYC, Intel Xeon)."]}